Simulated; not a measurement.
{"material": "ScCu on SiGe(110)", "family": "metallic compounds on silicon and germanium", "design": {"semiconductor": "SiGe", "face": "(110)", "contact": "ScCu"}, "name": "ScCu on SiGe(110)", "semiconductor": "SiGe", "semiconductor_face": "(110)", "contact": "ScCu", "contact_structure": "relaxed from COD 1523972", "contact_space_group": "Pm-3m", "spin": "none, so any magnetic order is left out", "terminating_element": null, "segregated_element": null, "method": "Periodic cells of alternating semiconductor and contact, each with two interfaces and its own orientation of the contact, which takes the strain. The learned potential PET-MAD chose each cell's endings and arrangement. Our DFT code then relaxed all but the semiconductor's middle in r²SCAN (PAW, 480 eV). A barrier joins r²SCAN's Fermi level to the bulk's HSE06 band edges through the electrostatic potential in that middle, with spin–orbit coupling in the valence edge. It and the interface energy are means of the cell's two interfaces. The interface energy is against the bulk semiconductor and the strained contact, whose strain energy is the learned potential's, at the chemical potentials given, which are in the middle of any range that is left free, and against the pure element for any added atoms. That with no reservoir has each cell at the potentials that favour it least, of those that the two crystals allow. A relaxation has settled once its forces are under 0.12 eV/Å and the next step promises under 0.03 eV, or once they are under 0.35 eV/Å and two steps have gained under 0.03 eV.", "check_against_measurements": {"summary": "This method failed its comparison with measurements on such contacts. Against published barriers of 12 compound contacts on Si and Ge, half of them sputtered nitrides and most with one reading, it was 0.30 eV off (root mean square). The difference between two contacts was 0.36 eV off, which is worse than the 0.26 eV of predicting none, and had the right sign in only 7 of 18 pairs that differ by 0.2 eV or more. Three of the nitrides, including the worst miss, had an amorphous layer at the interface, which the calculation lacks, but it fails without them too. SiGe and interface energies are unchecked. So these values are this method's, and aren't known to be a real contact's.", "properties": {}}, "notes": ["every interface is clean and at 0 K; the search lets the outer 3 to 4 Å of each crystal mix, which for a reactive metal can take up most or all of the contact, as that may be only 11 Å thick", "the search is short and can miss the lowest arrangement, and the barriers have no image lowering or band bending", "the k-mesh is shifted to leave out the zone's centre, so states at a band's very edge aren't sampled; a negative barrier means that the Fermi level lies in the band, and its size is rough", "VASP supplied the band edges' small steps from the k-mesh to the true extrema, and the spin–orbit shift", "SiGe is an ordered crystal, which stands for the alloy with equal parts"], "caution": "Some of these results are doubtful; see the notes after them.", "electron_barrier_eV": 0.51, "hole_barrier_eV": 0.53, "hse06_band_gap_eV": 1.03, "interface_energy_J_per_m2": -0.99, "interface_energy_with_no_reservoir_J_per_m2": -0.71, "values_are": "means over the cells", "cells_without_a_result": 0, "barrier_standard_error_eV": 0.07, "barrier_standard_error_is": "from the difference between a cell's two interfaces", "chemical_potentials_against_the_elements_eV": {"Si": 0.01, "Ge": 0.01, "Sc": -0.29, "Cu": -0.29}, "cells": [{"contact_face": "(110)", "contact_strains_percent": [-1.1, -1.1], "area_angstrom2": 43.5, "formula": "Cu15Ge28Sc21Si26", "electron_barrier_eV": 0.42, "hole_barrier_eV": 0.61, "interface_energy_J_per_m2": -0.99, "rough_electron_barriers_at_the_semiconductors_upper_and_lower_faces_from_the_field_in_its_middle_eV": [0.27, 0.58], "depth_of_the_deepest_atom_whose_bonding_differs_from_the_bulks_angstrom": 4.1, "k_mesh": [6, 4, 1], "largest_force_eV_per_angstrom": 0.074, "relaxation_settled": true, "thickest_mixed_layer_angstrom": 4.1, "contact_atoms": 36, "contact_atoms_over_3.6_angstrom_from_the_semiconductors": 13, "structure_from_the_learned_potential": {"lattice_angstrom": [[0.0, 5.545, 0.0], [-7.841, 0.0, 0.0], [-2.194, -0.227, 40.404]], "species": ["Cu", "Cu", "Sc", "Sc", "Cu", "Sc", "Ge", "Cu", "Sc", "Sc", "Si", "Sc", "Cu", "Sc", "Si", "Sc", "Ge", "Si", "Ge", "Ge", "Si", "Ge", "Si", "Si", "Ge", "Si", "Si", "Ge", "Ge", "Si", "Si", "Ge", "Ge", "Si", "Si", "Ge", "Ge", "Si", "Si", "Ge", "Ge", "Si", "Si", "Ge", "Ge", "Si", "Si", "Ge", "Ge", "Si", "Si", "Ge", "Ge", "Si", "Si", "Ge", "Ge", "Si", "Ge", "Ge", "Si", "Sc", "Ge", "Sc", "Ge", "Ge", "Si", "Sc", "Sc", "Cu", "Ge", "Si", "Sc", "Cu", "Sc", "Cu", "Cu", "Sc", "Sc", "Sc", "Sc", "Cu", "Cu", "Cu", "Sc", "Sc", "Sc", "Cu", "Cu", "Cu"], "cartesian_positions_angstrom": [[-5.602, 1.542, -19.108], [-0.106, 5.185, -18.706], [-5.352, 4.328, -18.739], [-2.998, 0.894, -18.686], [-2.742, 3.649, -18.367], [-0.261, 2.402, -18.306], [-6.685, 3.891, -16.497], [-4.077, 4.404, -16.29], [-5.269, 1.444, -16.396], [-1.425, 5.066, -16.283], [-2.485, 2.293, -16.271], [-0.419, 2.43, -14.44], [-2.783, 3.769, -14.209], [-5.742, 4.377, -14.005], [-0.621, 5.245, -13.744], [-3.155, 0.908, -13.781], [-5.806, 1.542, -13.733], [-1.974, 2.7, -11.95], [-3.855, 4.248, -11.883], [-0.029, 4.125, -11.688], [-5.824, 2.764, -11.702], [-1.972, 1.404, -9.875], [-3.894, 5.532, -9.84], [-0.019, 5.564, -9.783], [-5.861, 1.358, -9.761], [-1.96, 2.763, -7.881], [-5.872, 2.785, -7.831], [-3.905, 4.164, -7.861], [-0.004, 4.158, -7.835], [-3.914, -0.001, -5.889], [-0.003, 0.003, -5.876], [-5.877, 1.384, -5.878], [-1.957, 1.393, -5.897], [-1.96, 2.772, -3.921], [-5.881, 2.772, -3.921], [-3.921, 4.158, -3.921], [0.0, 4.158, -3.921], [0.0, 0.0, -1.96], [-3.921, 0.0, -1.96], [-1.96, 1.386, -1.96], [-5.881, 1.386, -1.96], [-5.881, 2.772, 0.0], [-1.96, 2.772, 0.0], [0.0, 4.158, 0.0], [-3.921, 4.158, 0.0], [-3.921, 0.0, 1.96], [0.0, 0.0, 1.96], [-5.881, 1.386, 1.96], [-1.96, 1.386, 1.96], [-1.96, 2.772, 3.921], [-5.881, 2.772, 3.921], [-3.921, 4.158, 3.921], [0.0, 4.158, 3.921], [0.042, 0.008, 5.898], [-3.951, 0.005, 5.884], [-1.978, 1.35, 5.849], [-5.859, 1.429, 5.911], [-2.09, 2.908, 7.662], [-7.819, 4.066, 7.855], [-3.946, 4.392, 7.968], [-5.818, 2.733, 7.962], [-0.645, 1.045, 8.768], [-6.022, 1.37, 9.992], [-3.433, 2.798, 10.166], [-2.78, 0.056, 10.312], [-0.705, 4.115, 10.457], [-5.758, 3.004, 11.792], [-0.469, 1.588, 11.844], [-4.8, 0.069, 12.248], [-2.143, 4.497, 12.589], [-3.48, 2.468, 12.944], [-7.521, 4.505, 12.904], [-6.283, 2.414, 14.462], [-1.036, 3.272, 14.573], [-1.253, 0.568, 14.743], [-6.273, 5.264, 14.884], [-3.905, 1.341, 15.098], [-3.681, 4.194, 15.014], [-7.697, 4.175, 16.971], [-5.057, 0.402, 17.244], [-2.407, 2.425, 17.222], [-7.548, 1.418, 16.824], [-5.152, 3.099, 16.945], [-2.455, 5.263, 17.058], [-6.433, 2.414, 19.271], [-3.825, 4.149, 19.622], [-1.183, 0.34, 19.292], [-6.424, 5.217, 19.45], [-3.691, 1.442, 19.512], [-1.298, 3.078, 19.703]]}, "structure_relaxed_in_r2scan": {"lattice_angstrom": [[0.0, 5.545, 0.0], [-7.841, 0.0, 0.0], [-2.198, -0.247, 40.374]], "species": ["Cu", "Cu", "Sc", "Sc", "Cu", "Sc", "Ge", "Cu", "Sc", "Sc", "Si", "Sc", "Cu", "Sc", "Si", "Sc", "Ge", "Si", "Ge", "Ge", "Si", "Ge", "Si", "Si", "Ge", "Si", "Si", "Ge", "Ge", "Si", "Si", "Ge", "Ge", "Si", "Si", "Ge", "Ge", "Si", "Si", "Ge", "Ge", "Si", "Si", "Ge", "Ge", "Si", "Si", "Ge", "Ge", "Si", "Si", "Ge", "Ge", "Si", "Si", "Ge", "Ge", "Si", "Ge", "Ge", "Si", "Sc", "Ge", "Sc", "Ge", "Ge", "Si", "Sc", "Sc", "Cu", "Ge", "Si", "Sc", "Cu", "Sc", "Cu", "Cu", "Sc", "Sc", "Sc", "Sc", "Cu", "Cu", "Cu", "Sc", "Sc", "Sc", "Cu", "Cu", "Cu"], "cartesian_positions_angstrom": [[-5.62, 1.558, -19.072], [-0.094, 5.175, -18.708], [-5.378, 4.332, -18.712], [-3.001, 0.868, -18.665], [-2.78, 3.633, -18.349], [-0.281, 2.415, -18.324], [-6.718, 3.851, -16.469], [-4.095, 4.423, -16.266], [-5.23, 1.434, -16.385], [-1.446, 5.105, -16.289], [-2.483, 2.328, -16.288], [-0.408, 2.412, -14.47], [-2.763, 3.788, -14.247], [-5.743, 4.39, -13.997], [-0.67, 5.221, -13.748], [-3.15, 0.886, -13.804], [-5.797, 1.55, -13.719], [-1.965, 2.698, -11.942], [-3.833, 4.258, -11.871], [-0.019, 4.109, -11.702], [-5.785, 2.773, -11.69], [-1.966, 1.399, -9.875], [-3.891, 5.526, -9.828], [-0.008, 5.558, -9.794], [-5.857, 1.363, -9.768], [-1.954, 2.765, -7.881], [-5.873, 2.778, -7.83], [-3.908, 4.158, -7.855], [0.002, 4.16, -7.84], [-3.913, -0.003, -5.889], [-0.001, 0.003, -5.88], [-5.876, 1.382, -5.877], [-1.958, 1.394, -5.898], [-1.96, 2.772, -3.921], [-5.881, 2.772, -3.921], [-3.921, 4.158, -3.921], [0.0, 4.158, -3.921], [0.0, 0.0, -1.96], [-3.921, 0.0, -1.96], [-1.96, 1.386, -1.96], [-5.881, 1.386, -1.96], [-5.881, 2.772, 0.0], [-1.96, 2.772, 0.0], [0.0, 4.158, 0.0], [-3.921, 4.158, 0.0], [-3.921, 0.0, 1.96], [0.0, 0.0, 1.96], [-5.881, 1.386, 1.96], [-1.96, 1.386, 1.96], [-1.96, 2.772, 3.921], [-5.881, 2.772, 3.921], [-3.921, 4.158, 3.921], [0.0, 4.158, 3.921], [0.021, 0.006, 5.911], [-3.965, 0.0, 5.882], [-2.002, 1.362, 5.852], [-5.871, 1.43, 5.918], [-2.137, 2.899, 7.664], [-7.842, 4.041, 7.861], [-3.966, 4.43, 7.992], [-5.819, 2.714, 7.976], [-0.614, 1.105, 8.79], [-5.988, 1.354, 10.027], [-3.451, 2.787, 10.153], [-2.692, 0.075, 10.314], [-0.683, 4.082, 10.408], [-5.758, 3.038, 11.81], [-0.388, 1.584, 11.855], [-4.735, 0.086, 12.262], [-2.104, 4.49, 12.559], [-3.455, 2.484, 12.901], [-7.479, 4.526, 12.914], [-6.289, 2.375, 14.47], [-0.996, 3.261, 14.522], [-1.252, 0.574, 14.72], [-6.262, 5.257, 14.883], [-3.896, 1.35, 15.06], [-3.678, 4.193, 14.979], [-7.699, 4.193, 16.939], [-5.048, 0.419, 17.209], [-2.397, 2.428, 17.198], [-7.521, 1.406, 16.793], [-5.174, 3.1, 16.925], [-2.439, 5.285, 17.028], [-6.469, 2.391, 19.277], [-3.831, 4.134, 19.617], [-1.187, 0.353, 19.302], [-6.402, 5.209, 19.417], [-3.714, 1.426, 19.456], [-1.349, 3.081, 19.738]]}}, {"contact_face": "(110)", "contact_strains_percent": [4.9, 4.9], "area_angstrom2": 65.2, "formula": "Cu22Ge39Sc28Si39", "electron_barrier_eV": 0.49, "hole_barrier_eV": 0.54, "interface_energy_J_per_m2": -1.19, "rough_electron_barriers_at_the_semiconductors_upper_and_lower_faces_from_the_field_in_its_middle_eV": [0.27, 0.72], "k_mesh": [4, 4, 1], "largest_force_eV_per_angstrom": 0.074, "relaxation_settled": true, "thickest_mixed_layer_angstrom": 2.6, "contact_atoms": 50, "contact_atoms_over_3.6_angstrom_from_the_semiconductors": 16, "structure_from_the_learned_potential": {"lattice_angstrom": [[3.921, 5.545, 0.0], [-7.841, 5.545, 0.0], [-2.365, 2.184, 38.332]], "species": ["Cu", "Cu", "Cu", "Sc", "Cu", "Sc", "Sc", "Sc", "Cu", "Cu", "Si", "Cu", "Si", "Ge", "Sc", "Si", "Ge", "Sc", "Sc", "Sc", "Sc", "Sc", "Ge", "Si", "Ge", "Ge", "Si", "Si", "Ge", "Ge", "Si", "Si", "Ge", "Si", "Ge", "Si", "Si", "Si", "Ge", "Ge", "Ge", "Si", "Si", "Si", "Ge", "Ge", "Ge", "Si", "Si", "Si", "Ge", "Ge", "Ge", "Si", "Si", "Si", "Ge", "Ge", "Ge", "Si", "Si", "Si", "Ge", "Ge", "Ge", "Si", "Si", "Si", "Ge", "Ge", "Ge", "Si", "Si", "Si", "Ge", "Ge", "Ge", "Ge", "Ge", "Ge", "Si", "Si", "Si", "Si", "Si", "Ge", "Si", "Ge", "Ge", "Sc", "Sc", "Sc", "Sc", "Sc", "Sc", "Cu", "Cu", "Ge", "Si", "Ge", "Cu", "Si", "Ge", "Si", "Sc", "Sc", "Cu", "Cu", "Cu", "Cu", "Sc", "Sc", "Sc", "Sc", "Sc", "Sc", "Cu", "Cu", "Cu", "Cu", "Sc", "Sc", "Sc", "Sc", "Cu", "Cu", "Cu", "Cu"], "cartesian_positions_angstrom": [[-0.319, 3.301, -16.357], [-2.769, 9.066, -16.169], [-4.309, 6.313, -16.068], [-1.557, 5.798, -16.142], [1.298, 6.276, -16.04], [-3.991, 3.354, -15.992], [-5.482, 8.975, -16.017], [0.263, 0.619, -15.925], [0.314, 4.568, -14.351], [-2.504, 7.453, -14.31], [-3.376, 5.208, -14.097], [-5.673, 5.502, -14.113], [2.338, 5.536, -13.95], [-0.124, 6.972, -13.955], [-1.6, 2.792, -14.018], [1.205, 2.265, -13.92], [-3.546, 9.516, -13.728], [-4.374, 7.158, -12.32], [-4.551, 3.548, -12.249], [-1.63, 5.542, -12.113], [0.139, 0.756, -12.079], [1.319, 4.003, -11.792], [-1.571, 2.979, -11.374], [-3.882, 5.493, -10.068], [-1.941, 7.2, -10.008], [-5.937, 7.0, -9.934], [-0.044, 5.56, -9.885], [-3.969, 10.844, -9.738], [2.006, 6.867, -9.636], [-3.903, 4.228, -7.949], [-5.926, 8.271, -7.884], [-1.923, 8.319, -7.889], [0.006, 4.204, -7.877], [-1.945, 2.826, -7.789], [-3.931, 9.612, -7.745], [-3.917, 5.549, -5.922], [-7.852, 5.543, -5.86], [0.013, 5.539, -5.886], [-1.936, 6.93, -5.905], [-5.892, 6.922, -5.892], [1.957, 6.944, -5.863], [-1.96, 8.317, -3.921], [-5.881, 8.317, -3.921], [-1.96, 2.772, -3.921], [-3.921, 4.158, -3.921], [-3.921, 9.703, -3.921], [0.0, 4.158, -3.921], [-3.921, 5.545, -1.96], [0.0, 0.0, -1.96], [0.0, 5.545, -1.96], [-1.96, 6.931, -1.96], [-5.881, 6.931, -1.96], [1.96, 6.931, -1.96], [-1.96, 8.317, 0.0], [-5.881, 8.317, 0.0], [-1.96, 2.772, 0.0], [-3.921, 4.158, 0.0], [-3.921, 9.703, 0.0], [0.0, 4.158, 0.0], [-3.921, 5.545, 1.96], [-7.841, 5.545, 1.96], [0.0, 5.545, 1.96], [-1.96, 6.931, 1.96], [-5.881, 6.931, 1.96], [1.96, 6.931, 1.96], [-1.96, 8.317, 3.921], [1.96, 2.772, 3.921], [-1.96, 2.772, 3.921], [-3.921, 4.158, 3.921], [-3.921, 9.703, 3.921], [0.0, 4.158, 3.921], [-3.938, 5.534, 5.912], [-7.84, 5.549, 5.865], [0.007, 5.561, 5.863], [-1.97, 6.919, 5.894], [-5.884, 6.929, 5.892], [1.967, 6.941, 5.881], [-3.923, 9.686, 7.808], [0.025, 4.18, 7.821], [-3.951, 4.15, 7.904], [-1.959, 2.804, 7.843], [-5.877, 8.264, 7.904], [-1.978, 8.249, 7.911], [3.838, 5.586, 9.721], [0.106, 5.606, 9.76], [-1.937, 1.59, 9.896], [-3.938, 5.375, 10.024], [-2.015, 7.0, 9.992], [-5.853, 7.049, 10.009], [-2.281, 9.659, 11.182], [-1.662, 4.123, 11.17], [1.99, 4.082, 11.36], [-0.013, 1.377, 12.106], [-0.052, 6.97, 12.148], [-3.859, 7.053, 12.31], [-3.908, 4.358, 12.534], [0.081, 4.102, 13.407], [-3.933, 9.599, 13.511], [-1.928, 5.543, 13.584], [1.934, 5.754, 13.63], [-1.708, 8.484, 13.638], [-6.057, 8.016, 13.739], [-2.053, 2.871, 13.727], [-5.818, 5.566, 13.712], [-3.892, 4.301, 15.385], [-0.114, 1.458, 15.454], [0.745, 6.843, 15.58], [-5.068, 6.938, 15.682], [-1.069, 4.379, 15.672], [-2.832, 9.773, 15.71], [-2.092, 7.046, 15.833], [2.009, 4.177, 15.866], [-3.984, 8.305, 17.945], [-0.077, 5.516, 17.89], [-5.986, 5.604, 17.868], [-2.108, 2.786, 17.794], [2.972, 5.806, 17.84], [-0.999, 8.641, 17.714], [0.83, 2.658, 17.784], [-3.039, 5.411, 17.783], [-1.862, 7.055, 19.934], [2.004, 4.281, 20.013], [-4.019, 4.279, 20.087], [-0.079, 1.636, 20.104], [-2.952, 9.713, 20.074], [1.053, 6.945, 20.108], [-5.176, 6.962, 20.072], [-1.196, 4.266, 20.12]]}, "structure_relaxed_in_r2scan": {"lattice_angstrom": [[3.921, 5.545, 0.0], [-7.841, 5.545, 0.0], [-2.376, 2.207, 38.239]], "species": ["Cu", "Cu", "Cu", "Sc", "Cu", "Sc", "Sc", "Sc", "Cu", "Cu", "Si", "Cu", "Si", "Ge", "Sc", "Si", "Ge", "Sc", "Sc", "Sc", "Sc", "Sc", "Ge", "Si", "Ge", "Ge", "Si", "Si", "Ge", "Ge", "Si", "Si", "Ge", "Si", "Ge", "Si", "Si", "Si", "Ge", "Ge", "Ge", "Si", "Si", "Si", "Ge", "Ge", "Ge", "Si", "Si", "Si", "Ge", "Ge", "Ge", "Si", "Si", "Si", "Ge", "Ge", "Ge", "Si", "Si", "Si", "Ge", "Ge", "Ge", "Si", "Si", "Si", "Ge", "Ge", "Ge", "Si", "Si", "Si", "Ge", "Ge", "Ge", "Ge", "Ge", "Ge", "Si", "Si", "Si", "Si", "Si", "Ge", "Si", "Ge", "Ge", "Sc", "Sc", "Sc", "Sc", "Sc", "Sc", "Cu", "Cu", "Ge", "Si", "Ge", "Cu", "Si", "Ge", "Si", "Sc", "Sc", "Cu", "Cu", "Cu", "Cu", "Sc", "Sc", "Sc", "Sc", "Sc", "Sc", "Cu", "Cu", "Cu", "Cu", "Sc", "Sc", "Sc", "Sc", "Cu", "Cu", "Cu", "Cu"], "cartesian_positions_angstrom": [[-0.293, 3.286, -16.328], [-2.782, 9.059, -16.119], [-4.316, 6.282, -16.043], [-1.548, 5.794, -16.117], [1.27, 6.284, -16.005], [-3.994, 3.332, -15.957], [-5.479, 8.97, -16.017], [0.286, 0.614, -15.903], [0.328, 4.571, -14.336], [-2.485, 7.459, -14.282], [-3.368, 5.21, -14.071], [-5.673, 5.442, -14.086], [2.348, 5.531, -13.96], [-0.098, 6.943, -13.879], [-1.612, 2.78, -14.022], [1.18, 2.294, -13.93], [-3.571, 9.504, -13.685], [-4.418, 7.138, -12.341], [-4.536, 3.556, -12.209], [-1.64, 5.535, -12.077], [0.112, 0.794, -12.08], [1.342, 4.009, -11.8], [-1.626, 2.954, -11.385], [-3.888, 5.508, -10.046], [-1.963, 7.195, -9.985], [-5.939, 7.004, -9.939], [-0.034, 5.584, -9.871], [-3.955, 10.847, -9.733], [2.007, 6.863, -9.63], [-3.915, 4.219, -7.94], [-5.922, 8.277, -7.878], [-1.935, 8.32, -7.865], [0.007, 4.207, -7.881], [-1.949, 2.822, -7.793], [-3.936, 9.616, -7.736], [-3.92, 5.55, -5.915], [-7.854, 5.546, -5.856], [0.016, 5.542, -5.884], [-1.94, 6.926, -5.896], [-5.894, 6.926, -5.891], [1.956, 6.95, -5.862], [-1.96, 8.317, -3.921], [-5.881, 8.317, -3.921], [-1.96, 2.772, -3.921], [-3.921, 4.158, -3.921], [-3.921, 9.703, -3.921], [0.0, 4.158, -3.921], [-3.921, 5.545, -1.96], [0.0, 0.0, -1.96], [0.0, 5.545, -1.96], [-1.96, 6.931, -1.96], [-5.881, 6.931, -1.96], [1.96, 6.931, -1.96], [-1.96, 8.317, 0.0], [-5.881, 8.317, 0.0], [-1.96, 2.772, 0.0], [-3.921, 4.158, 0.0], [-3.921, 9.703, 0.0], [0.0, 4.158, 0.0], [-3.921, 5.545, 1.96], [-7.841, 5.545, 1.96], [0.0, 5.545, 1.96], [-1.96, 6.931, 1.96], [-5.881, 6.931, 1.96], [1.96, 6.931, 1.96], [-1.96, 8.317, 3.921], [1.96, 2.772, 3.921], [-1.96, 2.772, 3.921], [-3.921, 4.158, 3.921], [-3.921, 9.703, 3.921], [0.0, 4.158, 3.921], [-3.942, 5.531, 5.91], [-7.844, 5.545, 5.861], [0.006, 5.557, 5.859], [-1.973, 6.916, 5.891], [-5.889, 6.93, 5.888], [1.963, 6.944, 5.881], [-3.933, 9.674, 7.802], [0.021, 4.173, 7.814], [-3.958, 4.144, 7.91], [-1.962, 2.804, 7.838], [-5.883, 8.258, 7.896], [-1.986, 8.249, 7.9], [3.827, 5.567, 9.702], [0.096, 5.617, 9.732], [-1.924, 1.578, 9.892], [-3.918, 5.366, 10.022], [-2.019, 7.02, 10.004], [-5.856, 7.068, 10.022], [-2.282, 9.676, 11.166], [-1.649, 4.132, 11.161], [1.986, 4.07, 11.381], [-0.017, 1.364, 12.091], [-0.023, 6.962, 12.122], [-3.904, 7.075, 12.293], [-3.913, 4.37, 12.537], [0.065, 4.073, 13.412], [-3.944, 9.655, 13.494], [-1.936, 5.56, 13.573], [1.91, 5.754, 13.649], [-1.713, 8.459, 13.607], [-6.066, 8.013, 13.724], [-2.086, 2.876, 13.722], [-5.825, 5.582, 13.714], [-3.898, 4.316, 15.374], [-0.098, 1.438, 15.463], [0.793, 6.934, 15.606], [-5.05, 6.927, 15.652], [-1.098, 4.392, 15.667], [-2.814, 9.756, 15.678], [-2.067, 7.039, 15.838], [2.022, 4.149, 15.853], [-3.973, 8.316, 17.933], [-0.033, 5.556, 17.895], [-5.976, 5.616, 17.854], [-2.078, 2.835, 17.811], [2.95, 5.832, 17.804], [-0.998, 8.686, 17.664], [0.836, 2.643, 17.774], [-3.05, 5.404, 17.738], [-1.884, 7.037, 19.871], [1.997, 4.249, 19.967], [-4.006, 4.276, 20.053], [-0.087, 1.618, 20.066], [-2.872, 9.693, 20.051], [1.098, 6.943, 20.081], [-5.202, 6.954, 20.06], [-1.178, 4.266, 20.095]]}}, {"contact_face": "(100)", "contact_strains_percent": [4.9, -1.1], "area_angstrom2": 65.2, "formula": "Cu25Ge38Sc31Si37", "electron_barrier_eV": 0.45, "hole_barrier_eV": 0.58, "interface_energy_J_per_m2": -0.83, "rough_electron_barriers_at_the_semiconductors_upper_and_lower_faces_from_the_field_in_its_middle_eV": [0.52, 0.39], "depth_of_the_deepest_atom_whose_bonding_differs_from_the_bulks_angstrom": 4.0, "k_mesh": [4, 4, 1], "largest_force_eV_per_angstrom": 0.097, "relaxation_settled": true, "thickest_mixed_layer_angstrom": 4.6, "contact_atoms": 56, "contact_atoms_over_3.6_angstrom_from_the_semiconductors": 18, "structure_from_the_learned_potential": {"lattice_angstrom": [[3.921, 5.545, 0.0], [-7.841, 5.545, 0.0], [-2.283, 5.072, 38.407]], "species": ["Sc", "Sc", "Sc", "Sc", "Sc", "Sc", "Ge", "Cu", "Cu", "Cu", "Cu", "Ge", "Sc", "Ge", "Cu", "Cu", "Si", "Cu", "Sc", "Sc", "Sc", "Si", "Sc", "Sc", "Ge", "Si", "Si", "Ge", "Si", "Ge", "Si", "Si", "Si", "Ge", "Ge", "Ge", "Si", "Si", "Si", "Ge", "Ge", "Ge", "Si", "Si", "Si", "Ge", "Ge", "Ge", "Si", "Si", "Si", "Ge", "Ge", "Ge", "Si", "Si", "Si", "Ge", "Ge", "Ge", "Si", "Si", "Si", "Ge", "Ge", "Ge", "Si", "Si", "Si", "Ge", "Ge", "Ge", "Si", "Si", "Si", "Ge", "Ge", "Ge", "Ge", "Si", "Ge", "Si", "Ge", "Si", "Si", "Sc", "Ge", "Ge", "Sc", "Sc", "Ge", "Sc", "Ge", "Ge", "Sc", "Si", "Sc", "Sc", "Cu", "Si", "Cu", "Si", "Si", "Cu", "Cu", "Cu", "Cu", "Sc", "Sc", "Sc", "Sc", "Sc", "Sc", "Cu", "Cu", "Cu", "Cu", "Cu", "Cu", "Sc", "Sc", "Sc", "Sc", "Sc", "Sc", "Cu", "Cu", "Cu", "Cu", "Cu", "Cu"], "cartesian_positions_angstrom": [[-0.177, 7.197, -16.363], [-1.621, 3.999, -16.176], [-3.142, 8.432, -16.288], [0.809, 1.986, -15.898], [-4.46, 5.339, -15.982], [2.12, 4.96, -15.338], [-6.818, 5.113, -14.808], [-2.184, 6.221, -14.914], [-2.054, 1.956, -14.599], [-3.082, 4.082, -13.883], [-0.411, 3.72, -13.615], [0.007, 6.12, -13.788], [-1.487, 8.415, -13.421], [-3.926, 7.01, -13.467], [-4.069, 9.48, -13.271], [-0.156, 1.257, -13.292], [1.733, 2.82, -13.135], [-2.202, 2.56, -12.135], [-5.929, 5.63, -12.102], [1.847, 5.294, -11.947], [-1.999, 5.494, -11.941], [-4.042, 3.746, -11.304], [0.164, 2.778, -10.836], [-4.071, 8.247, -10.922], [-1.45, 7.496, -10.178], [-0.041, 5.46, -9.908], [-4.02, 10.932, -9.936], [1.84, 7.013, -9.869], [-3.792, 5.527, -9.783], [-5.901, 6.676, -9.579], [-1.911, 8.356, -7.949], [-5.903, 8.282, -7.826], [-1.986, 2.771, -7.849], [-0.027, 4.172, -7.856], [-3.924, 9.68, -7.869], [-3.897, 4.217, -7.773], [-3.901, 5.586, -5.846], [-7.844, 5.514, -5.897], [-0.004, 5.547, -5.886], [-1.942, 6.967, -5.94], [-5.896, 6.914, -5.85], [1.971, 6.913, -5.89], [-1.96, 8.317, -3.921], [-5.881, 8.317, -3.921], [-1.96, 2.772, -3.921], [-3.921, 4.158, -3.921], [-3.921, 9.703, -3.921], [0.0, 4.158, -3.921], [-3.921, 5.545, -1.96], [0.0, 0.0, -1.96], [0.0, 5.545, -1.96], [-1.96, 6.931, -1.96], [-5.881, 6.931, -1.96], [1.96, 6.931, -1.96], [-1.96, 8.317, 0.0], [-5.881, 8.317, 0.0], [-1.96, 2.772, 0.0], [-3.921, 4.158, 0.0], [-3.921, 9.703, 0.0], [0.0, 4.158, 0.0], [-3.921, 5.545, 1.96], [-7.841, 5.545, 1.96], [0.0, 5.545, 1.96], [-1.96, 6.931, 1.96], [-5.881, 6.931, 1.96], [1.96, 6.931, 1.96], [-1.96, 8.317, 3.921], [1.96, 2.772, 3.921], [-1.96, 2.772, 3.921], [-3.921, 4.158, 3.921], [-3.921, 9.703, 3.921], [0.0, 4.158, 3.921], [-3.933, 5.487, 5.962], [-7.841, 5.544, 5.847], [0.009, 5.548, 5.894], [-1.968, 6.896, 5.853], [-5.881, 6.948, 5.97], [1.968, 6.941, 5.86], [-4.034, 9.553, 7.675], [-1.896, 2.871, 7.772], [0.069, 4.34, 7.965], [-2.046, 8.224, 7.847], [-3.929, 4.302, 8.132], [-6.064, 8.137, 8.154], [0.664, 0.11, 9.125], [-0.023, 6.979, 9.284], [-2.736, 6.529, 9.495], [-1.327, 1.471, 9.749], [2.111, 4.448, 10.275], [-1.655, 4.198, 10.264], [-0.126, 8.861, 11.248], [1.045, 1.742, 11.066], [-2.785, 9.966, 11.263], [-4.171, 7.805, 10.972], [2.137, 7.408, 12.452], [2.025, 4.702, 13.597], [-1.905, 7.288, 12.426], [-4.683, 5.377, 12.918], [0.014, 4.162, 12.433], [0.16, 6.115, 13.939], [-3.605, 10.841, 13.418], [0.749, 2.096, 13.754], [-2.002, 4.776, 13.74], [-4.718, 8.155, 13.304], [0.182, 8.471, 13.824], [-3.422, 6.754, 14.802], [-2.066, 9.132, 14.646], [2.25, 6.658, 15.654], [0.04, 3.946, 15.653], [-6.111, 6.161, 15.836], [-1.217, 6.96, 16.097], [-3.495, 4.308, 16.113], [-4.403, 9.056, 15.856], [-1.54, 4.778, 17.874], [1.545, 2.685, 17.672], [-3.726, 6.774, 17.388], [0.608, 7.833, 17.885], [3.72, 5.579, 17.667], [-1.988, 9.287, 17.448], [-0.822, 2.368, 18.927], [-5.862, 6.046, 19.068], [-3.403, 4.214, 19.673], [1.074, 5.257, 18.611], [-4.123, 8.905, 19.148], [-1.699, 7.121, 19.296], [-0.846, 4.818, 20.538], [1.363, 3.186, 20.325], [-3.891, 6.559, 21.098], [0.619, 7.049, 20.518], [3.094, 5.647, 20.629], [-1.778, 9.523, 20.839]]}, "structure_relaxed_in_r2scan": {"lattice_angstrom": [[3.921, 5.545, 0.0], [-7.841, 5.545, 0.0], [-2.125, 5.012, 38.33]], "species": ["Sc", "Sc", "Sc", "Sc", "Sc", "Sc", "Ge", "Cu", "Cu", "Cu", "Cu", "Ge", "Sc", "Ge", "Cu", "Cu", "Si", "Cu", "Sc", "Sc", "Sc", "Si", "Sc", "Sc", "Ge", "Si", "Si", "Ge", "Si", "Ge", "Si", "Si", "Si", "Ge", "Ge", "Ge", "Si", "Si", "Si", "Ge", "Ge", "Ge", "Si", "Si", "Si", "Ge", "Ge", "Ge", "Si", "Si", "Si", "Ge", "Ge", "Ge", "Si", "Si", "Si", "Ge", "Ge", "Ge", "Si", "Si", "Si", "Ge", "Ge", "Ge", "Si", "Si", "Si", "Ge", "Ge", "Ge", "Si", "Si", "Si", "Ge", "Ge", "Ge", "Ge", "Si", "Ge", "Si", "Ge", "Si", "Si", "Sc", "Ge", "Ge", "Sc", "Sc", "Ge", "Sc", "Ge", "Ge", "Sc", "Si", "Sc", "Sc", "Cu", "Si", "Cu", "Si", "Si", "Cu", "Cu", "Cu", "Cu", "Sc", "Sc", "Sc", "Sc", "Sc", "Sc", "Cu", "Cu", "Cu", "Cu", "Cu", "Cu", "Sc", "Sc", "Sc", "Sc", "Sc", "Sc", "Cu", "Cu", "Cu", "Cu", "Cu", "Cu"], "cartesian_positions_angstrom": [[-0.166, 7.105, -16.335], [-1.766, 3.938, -16.209], [-3.056, 8.464, -16.362], [0.687, 2.018, -16.001], [-4.469, 5.451, -16.028], [2.087, 4.888, -15.368], [-6.847, 5.143, -14.864], [-2.191, 6.215, -14.905], [-2.071, 1.918, -14.562], [-3.105, 4.097, -13.879], [-0.41, 3.719, -13.711], [-0.003, 6.118, -13.715], [-1.492, 8.42, -13.434], [-3.916, 6.934, -13.426], [-4.038, 9.414, -13.349], [-0.113, 1.252, -13.348], [1.743, 2.806, -13.184], [-2.235, 2.548, -12.164], [-5.951, 5.599, -12.061], [1.951, 5.298, -11.967], [-2.01, 5.487, -11.886], [-4.057, 3.716, -11.251], [0.157, 2.758, -10.952], [-4.028, 8.215, -10.921], [-1.42, 7.502, -10.161], [0.017, 5.457, -9.907], [-4.022, 10.925, -9.901], [1.869, 7.017, -9.852], [-3.849, 5.526, -9.781], [-5.932, 6.716, -9.567], [-1.909, 8.363, -7.924], [-5.905, 8.294, -7.788], [-1.979, 2.788, -7.834], [-0.018, 4.19, -7.849], [-3.929, 9.683, -7.844], [-3.898, 4.227, -7.783], [-3.897, 5.582, -5.841], [-7.846, 5.523, -5.878], [0.0, 5.552, -5.873], [-1.943, 6.964, -5.928], [-5.89, 6.913, -5.841], [1.969, 6.925, -5.887], [-1.96, 8.317, -3.921], [-5.881, 8.317, -3.921], [-1.96, 2.772, -3.921], [-3.921, 4.158, -3.921], [-3.921, 9.703, -3.921], [0.0, 4.158, -3.921], [-3.921, 5.545, -1.96], [0.0, 0.0, -1.96], [0.0, 5.545, -1.96], [-1.96, 6.931, -1.96], [-5.881, 6.931, -1.96], [1.96, 6.931, -1.96], [-1.96, 8.317, 0.0], [-5.881, 8.317, 0.0], [-1.96, 2.772, 0.0], [-3.921, 4.158, 0.0], [-3.921, 9.703, 0.0], [0.0, 4.158, 0.0], [-3.921, 5.545, 1.96], [-7.841, 5.545, 1.96], [0.0, 5.545, 1.96], [-1.96, 6.931, 1.96], [-5.881, 6.931, 1.96], [1.96, 6.931, 1.96], [-1.96, 8.317, 3.921], [1.96, 2.772, 3.921], [-1.96, 2.772, 3.921], [-3.921, 4.158, 3.921], [-3.921, 9.703, 3.921], [0.0, 4.158, 3.921], [-3.935, 5.48, 5.969], [-7.843, 5.529, 5.847], [0.004, 5.57, 5.878], [-1.974, 6.9, 5.843], [-5.89, 6.944, 5.977], [1.98, 6.941, 5.859], [-4.053, 9.523, 7.655], [-1.845, 2.886, 7.754], [0.062, 4.388, 7.955], [-2.026, 8.255, 7.802], [-3.891, 4.277, 8.124], [-6.13, 8.112, 8.156], [0.651, 0.121, 9.066], [-0.004, 7.038, 9.266], [-2.679, 6.6, 9.51], [-1.309, 1.481, 9.717], [2.102, 4.454, 10.136], [-1.684, 4.227, 10.304], [-0.056, 8.848, 11.27], [1.068, 1.735, 11.012], [-2.898, 10.031, 11.284], [-4.152, 7.874, 10.932], [2.166, 7.4, 12.448], [2.014, 4.702, 13.681], [-1.893, 7.303, 12.398], [-4.69, 5.363, 12.884], [0.045, 4.13, 12.452], [0.164, 6.082, 13.903], [-3.633, 10.911, 13.459], [0.824, 2.158, 13.75], [-2.002, 4.758, 13.746], [-4.646, 8.181, 13.284], [0.18, 8.44, 13.835], [-3.445, 6.729, 14.761], [-2.102, 9.152, 14.611], [2.206, 6.646, 15.68], [0.062, 3.977, 15.681], [-6.117, 6.163, 15.836], [-1.258, 6.954, 16.037], [-3.53, 4.301, 16.122], [-4.409, 9.046, 15.872], [-1.502, 4.824, 17.831], [1.547, 2.655, 17.663], [-3.737, 6.805, 17.316], [0.589, 7.73, 17.802], [3.694, 5.539, 17.695], [-2.049, 9.241, 17.384], [-0.843, 2.358, 18.821], [-5.844, 5.992, 19.0], [-3.387, 4.142, 19.576], [1.09, 5.221, 18.714], [-4.19, 8.846, 19.133], [-1.697, 7.133, 19.2], [-0.917, 4.843, 20.561], [1.248, 3.057, 20.34], [-3.788, 6.405, 21.036], [0.675, 7.108, 20.496], [3.292, 5.659, 20.572], [-1.747, 9.528, 20.778]]}}, {"contact_face": "(100)", "contact_strains_percent": [-1.1, -6.8], "area_angstrom2": 87.0, "formula": "Cu36Ge54Sc49Si56", "electron_barrier_eV": 0.66, "hole_barrier_eV": 0.38, "interface_energy_J_per_m2": -0.96, "depth_of_the_deepest_atom_whose_bonding_differs_from_the_bulks_angstrom": 4.0, "k_mesh": [4, 4, 1], "largest_force_eV_per_angstrom": 0.046, "relaxation_settled": true, "thickest_mixed_layer_angstrom": 5.4, "contact_atoms": 85, "contact_atoms_over_3.6_angstrom_from_the_semiconductors": 35, "structure_from_the_learned_potential": {"lattice_angstrom": [[7.841, 5.545, 0.0], [-7.841, 5.545, 0.0], [-0.007, 3.211, 43.001]], "species": ["Cu", "Cu", "Cu", "Cu", "Cu", "Cu", "Si", "Cu", "Cu", "Sc", "Ge", "Sc", "Sc", "Cu", "Si", "Sc", "Si", "Si", "Ge", "Sc", "Sc", "Sc", "Sc", "Si", "Ge", "Sc", "Ge", "Sc", "Ge", "Sc", "Si", "Ge", "Si", "Si", "Ge", "Si", "Si", "Ge", "Ge", "Ge", "Si", "Ge", "Si", "Ge", "Si", "Si", "Si", "Ge", "Si", "Ge", "Ge", "Si", "Si", "Si", "Si", "Ge", "Ge", "Ge", "Ge", "Si", "Si", "Si", "Si", "Ge", "Ge", "Ge", "Ge", "Si", "Si", "Si", "Si", "Ge", "Ge", "Ge", "Ge", "Si", "Si", "Si", "Si", "Ge", "Ge", "Ge", "Ge", "Si", "Si", "Si", "Si", "Ge", "Ge", "Ge", "Ge", "Si", "Si", "Si", "Si", "Ge", "Ge", "Ge", "Ge", "Si", "Si", "Si", "Si", "Ge", "Ge", "Ge", "Ge", "Ge", "Si", "Ge", "Si", "Ge", "Si", "Si", "Ge", "Sc", "Ge", "Si", "Sc", "Si", "Ge", "Sc", "Si", "Sc", "Ge", "Ge", "Si", "Ge", "Sc", "Si", "Ge", "Cu", "Sc", "Sc", "Si", "Sc", "Si", "Sc", "Sc", "Ge", "Cu", "Cu", "Sc", "Cu", "Cu", "Cu", "Si", "Cu", "Cu", "Cu", "Sc", "Sc", "Sc", "Sc", "Sc", "Sc", "Sc", "Sc", "Sc", "Cu", "Cu", "Cu", "Cu", "Cu", "Cu", "Cu", "Cu", "Cu", "Sc", "Sc", "Sc", "Sc", "Sc", "Sc", "Sc", "Sc", "Sc", "Cu", "Cu", "Cu", "Cu", "Cu", "Cu", "Cu", "Cu", "Cu", "Sc", "Sc", "Sc", "Sc", "Sc", "Sc", "Sc", "Sc", "Sc"], "cartesian_positions_angstrom": [[-0.143, 1.539, -17.838], [0.939, 7.541, -17.15], [1.594, 3.59, -17.817], [-2.702, 2.803, -17.774], [-3.876, 7.683, -17.29], [3.235, 6.396, -17.458], [5.759, 3.95, -17.111], [-6.282, 5.494, -16.776], [-0.773, 3.883, -16.822], [-1.46, 6.721, -16.244], [-4.175, 5.839, -15.586], [3.062, 8.874, -16.16], [5.953, 6.53, -15.999], [3.545, 4.355, -16.163], [0.152, 9.309, -15.804], [1.272, 2.356, -15.517], [1.082, 5.246, -16.066], [-3.811, 8.066, -14.792], [3.466, 6.553, -14.886], [-1.872, 4.177, -14.034], [5.966, 4.202, -13.916], [0.81, 7.208, -13.993], [-6.457, 5.191, -13.771], [-1.917, 6.906, -13.536], [-0.866, 1.475, -13.599], [2.411, 4.483, -13.56], [-4.011, 4.363, -12.157], [4.442, 7.097, -12.355], [0.939, 2.523, -12.28], [-4.26, 7.154, -12.181], [0.026, 4.884, -12.215], [0.046, 9.76, -11.666], [1.998, 8.337, -11.794], [-1.757, 8.258, -11.548], [4.187, 4.264, -11.631], [-3.948, 5.445, -9.923], [0.068, 5.519, -9.958], [-1.941, 1.531, -9.966], [-1.936, 6.81, -9.681], [1.877, 1.394, -9.9], [-0.078, 11.126, -9.72], [2.011, 6.945, -9.787], [4.026, 5.584, -9.677], [-3.918, 4.156, -7.867], [-1.96, 8.302, -7.802], [-1.949, 2.773, -7.922], [1.951, 2.758, -7.912], [0.017, 4.157, -7.936], [1.972, 8.316, -7.833], [0.001, 9.688, -7.812], [3.915, 4.125, -7.794], [-3.922, 5.551, -5.896], [-0.006, 0.007, -5.873], [0.012, 5.522, -5.924], [3.932, 5.552, -5.869], [1.967, 6.927, -5.878], [-1.947, 6.913, -5.861], [5.888, 6.96, -5.909], [-5.885, 6.943, -5.91], [-1.96, 8.317, -3.921], [1.96, 2.772, -3.921], [1.96, 8.317, -3.921], [-1.96, 2.772, -3.921], [-3.921, 4.158, -3.921], [0.0, 9.703, -3.921], [0.0, 4.158, -3.921], [3.921, 4.158, -3.921], [0.0, 0.0, -1.96], [3.921, 5.545, -1.96], [-3.921, 5.545, -1.96], [0.0, 5.545, -1.96], [-1.96, 6.931, -1.96], [-5.881, 6.931, -1.96], [1.96, 6.931, -1.96], [5.881, 6.931, -1.96], [1.96, 2.772, 0.0], [-1.96, 2.772, 0.0], [-1.96, 8.317, 0.0], [1.96, 8.317, 0.0], [0.0, 9.703, 0.0], [3.921, 4.158, 0.0], [-3.921, 4.158, 0.0], [0.0, 4.158, 0.0], [3.921, 5.545, 1.96], [0.0, 5.545, 1.96], [-7.841, 5.545, 1.96], [-3.921, 5.545, 1.96], [-5.881, 6.931, 1.96], [5.881, 6.931, 1.96], [-1.96, 6.931, 1.96], [1.96, 6.931, 1.96], [-1.96, 2.772, 3.921], [1.96, 8.317, 3.921], [1.96, 2.772, 3.921], [-1.96, 8.317, 3.921], [3.921, 4.158, 3.921], [0.0, 4.158, 3.921], [0.0, 9.703, 3.921], [-3.921, 4.158, 3.921], [0.006, 5.547, 5.895], [-3.871, 5.642, 5.758], [3.896, 5.506, 5.981], [-0.004, -0.049, 5.927], [5.876, 6.884, 5.85], [1.954, 6.944, 5.939], [-5.884, 6.902, 5.857], [-1.922, 7.0, 5.94], [-3.886, 4.148, 7.56], [-1.97, 8.403, 7.938], [0.008, 4.052, 7.774], [-2.002, 2.669, 7.833], [-0.024, 9.824, 8.019], [2.032, 2.73, 7.834], [1.992, 8.338, 7.926], [3.929, 4.312, 8.144], [-0.786, 1.09, 9.714], [-2.014, 6.845, 9.795], [-3.949, 5.342, 9.597], [3.904, 7.814, 9.937], [-0.242, 5.243, 9.866], [-5.862, 6.8, 9.783], [2.136, 4.001, 10.52], [4.848, 5.285, 10.828], [1.411, 9.711, 10.451], [1.336, 6.836, 11.073], [-0.709, 3.381, 11.311], [-1.157, 7.133, 12.128], [-0.769, 10.643, 11.92], [-2.863, 5.095, 12.061], [3.119, 8.673, 12.442], [-4.695, 7.381, 12.099], [3.117, 5.686, 12.384], [5.386, 7.32, 12.798], [0.418, 5.286, 13.274], [-5.563, 5.281, 13.05], [0.584, 1.985, 13.302], [2.926, 7.03, 14.272], [0.543, 8.689, 13.467], [-2.762, 9.057, 13.093], [6.752, 5.466, 14.514], [2.585, 3.681, 13.943], [-4.764, 6.884, 14.699], [-4.057, 4.101, 14.981], [4.281, 5.256, 15.135], [-6.654, 5.29, 15.258], [-2.229, 6.396, 14.548], [-1.164, 4.081, 15.07], [-2.175, 1.946, 15.496], [1.177, 7.283, 15.665], [-1.023, 8.727, 15.625], [1.764, 4.724, 16.303], [3.54, 7.218, 17.115], [-2.337, 3.93, 17.54], [-3.522, 8.387, 16.54], [6.098, 5.299, 17.265], [0.268, 2.081, 16.699], [-0.907, 6.394, 16.889], [0.976, 9.112, 17.461], [-4.973, 5.934, 17.355], [0.014, 4.239, 18.625], [1.39, 6.561, 18.462], [-4.592, 3.787, 18.94], [2.174, 2.692, 18.583], [3.703, 4.888, 18.455], [-1.706, 1.887, 18.919], [-2.875, 6.241, 18.856], [-1.393, 8.511, 18.509], [-7.312, 5.88, 18.828], [1.886, 4.778, 20.468], [3.706, 7.104, 20.374], [-2.392, 4.11, 20.659], [-3.445, 8.427, 20.221], [6.24, 5.216, 20.373], [0.283, 2.268, 20.625], [-0.696, 6.509, 20.265], [0.954, 8.907, 20.586], [-5.109, 5.882, 20.493], [-0.154, 4.253, 22.328], [1.621, 6.862, 22.252], [-4.71, 3.666, 22.107], [2.535, 2.565, 22.15], [4.134, 4.866, 22.11], [-1.905, 1.818, 22.048], [-2.976, 6.494, 22.078], [-1.434, 8.732, 22.095], [-7.333, 5.581, 22.116], [2.042, 4.568, 23.819], [3.754, 7.169, 23.768], [-2.393, 3.921, 23.796], [-3.326, 8.417, 24.348], [6.209, 5.298, 23.738], [0.193, 2.048, 24.256], [-0.728, 6.598, 23.466], [0.929, 9.035, 23.956], [-5.041, 5.912, 23.675]]}, "structure_relaxed_in_r2scan": {"lattice_angstrom": [[7.841, 5.545, 0.0], [-7.841, 5.545, 0.0], [-0.079, 3.159, 43.02]], "species": ["Cu", "Cu", "Cu", "Cu", "Cu", "Cu", "Si", "Cu", "Cu", "Sc", "Ge", "Sc", "Sc", "Cu", "Si", "Sc", "Si", "Si", "Ge", "Sc", "Sc", "Sc", "Sc", "Si", "Ge", "Sc", "Ge", "Sc", "Ge", "Sc", "Si", "Ge", "Si", "Si", "Ge", "Si", "Si", "Ge", "Ge", "Ge", "Si", "Ge", "Si", "Ge", "Si", "Si", "Si", "Ge", "Si", "Ge", "Ge", "Si", "Si", "Si", "Si", "Ge", "Ge", "Ge", "Ge", "Si", "Si", "Si", "Si", "Ge", "Ge", "Ge", "Ge", "Si", "Si", "Si", "Si", "Ge", "Ge", "Ge", "Ge", "Si", "Si", "Si", "Si", "Ge", "Ge", "Ge", "Ge", "Si", "Si", "Si", "Si", "Ge", "Ge", "Ge", "Ge", "Si", "Si", "Si", "Si", "Ge", "Ge", "Ge", "Ge", "Si", "Si", "Si", "Si", "Ge", "Ge", "Ge", "Ge", "Ge", "Si", "Ge", "Si", "Ge", "Si", "Si", "Ge", "Sc", "Ge", "Si", "Sc", "Si", "Ge", "Sc", "Si", "Sc", "Ge", "Ge", "Si", "Ge", "Sc", "Si", "Ge", "Cu", "Sc", "Sc", "Si", "Sc", "Si", "Sc", "Sc", "Ge", "Cu", "Cu", "Sc", "Cu", "Cu", "Cu", "Si", "Cu", "Cu", "Cu", "Sc", "Sc", "Sc", "Sc", "Sc", "Sc", "Sc", "Sc", "Sc", "Cu", "Cu", "Cu", "Cu", "Cu", "Cu", "Cu", "Cu", "Cu", "Sc", "Sc", "Sc", "Sc", "Sc", "Sc", "Sc", "Sc", "Sc", "Cu", "Cu", "Cu", "Cu", "Cu", "Cu", "Cu", "Cu", "Cu", "Sc", "Sc", "Sc", "Sc", "Sc", "Sc", "Sc", "Sc", "Sc"], "cartesian_positions_angstrom": [[-0.081, 1.628, -17.83], [0.929, 7.666, -17.227], [1.69, 3.679, -17.845], [-2.651, 2.841, -17.616], [-3.726, 7.771, -17.27], [3.273, 6.427, -17.442], [5.808, 3.981, -17.09], [-6.415, 5.505, -16.662], [-0.654, 4.0, -16.824], [-1.37, 6.764, -16.225], [-4.181, 5.861, -15.822], [2.977, 8.836, -16.09], [6.174, 6.465, -15.96], [3.612, 4.359, -16.139], [0.102, 9.313, -15.705], [1.314, 2.445, -15.577], [1.278, 5.402, -16.142], [-3.818, 7.995, -14.763], [3.61, 6.503, -14.838], [-2.008, 4.238, -14.05], [5.904, 4.239, -13.866], [0.826, 7.171, -13.944], [-6.522, 5.31, -13.774], [-1.956, 6.921, -13.558], [-0.883, 1.575, -13.476], [2.442, 4.466, -13.54], [-4.092, 4.361, -12.141], [4.384, 7.128, -12.286], [1.042, 2.438, -12.178], [-4.2, 7.154, -12.098], [0.036, 4.758, -12.23], [0.048, 9.756, -11.674], [1.958, 8.306, -11.754], [-1.741, 8.253, -11.56], [4.191, 4.259, -11.598], [-3.99, 5.434, -9.9], [0.034, 5.484, -9.968], [-1.956, 1.514, -9.945], [-1.974, 6.799, -9.692], [1.835, 1.37, -9.84], [-0.107, 11.085, -9.699], [1.984, 6.913, -9.764], [4.01, 5.577, -9.628], [-3.932, 4.138, -7.854], [-1.977, 8.287, -7.797], [-1.958, 2.758, -7.906], [1.934, 2.76, -7.874], [-0.006, 4.158, -7.922], [1.954, 8.302, -7.818], [-0.019, 9.668, -7.796], [3.9, 4.109, -7.769], [-3.933, 5.543, -5.896], [-0.018, -0.003, -5.87], [0.004, 5.523, -5.916], [3.923, 5.549, -5.861], [1.957, 6.919, -5.866], [-1.96, 6.9, -5.857], [5.877, 6.953, -5.902], [-5.898, 6.924, -5.897], [-1.96, 8.317, -3.921], [1.96, 2.772, -3.921], [1.96, 8.317, -3.921], [-1.96, 2.772, -3.921], [-3.921, 4.158, -3.921], [0.0, 9.703, -3.921], [0.0, 4.158, -3.921], [3.921, 4.158, -3.921], [0.0, 0.0, -1.96], [3.921, 5.545, -1.96], [-3.921, 5.545, -1.96], [0.0, 5.545, -1.96], [-1.96, 6.931, -1.96], [-5.881, 6.931, -1.96], [1.96, 6.931, -1.96], [5.881, 6.931, -1.96], [1.96, 2.772, 0.0], [-1.96, 2.772, 0.0], [-1.96, 8.317, 0.0], [1.96, 8.317, 0.0], [0.0, 9.703, 0.0], [3.921, 4.158, 0.0], [-3.921, 4.158, 0.0], [0.0, 4.158, 0.0], [3.921, 5.545, 1.96], [0.0, 5.545, 1.96], [-7.841, 5.545, 1.96], [-3.921, 5.545, 1.96], [-5.881, 6.931, 1.96], [5.881, 6.931, 1.96], [-1.96, 6.931, 1.96], [1.96, 6.931, 1.96], [-1.96, 2.772, 3.921], [1.96, 8.317, 3.921], [1.96, 2.772, 3.921], [-1.96, 8.317, 3.921], [3.921, 4.158, 3.921], [0.0, 4.158, 3.921], [0.0, 9.703, 3.921], [-3.921, 4.158, 3.921], [0.006, 5.575, 5.878], [-3.876, 5.632, 5.764], [3.898, 5.519, 5.937], [-0.008, -0.053, 5.927], [5.876, 6.89, 5.844], [1.965, 6.959, 5.928], [-5.89, 6.891, 5.855], [-1.939, 7.004, 5.93], [-3.885, 4.16, 7.578], [-1.991, 8.421, 7.912], [0.026, 4.073, 7.753], [-1.984, 2.695, 7.812], [-0.011, 9.811, 8.017], [2.044, 2.762, 7.791], [1.994, 8.344, 7.921], [3.89, 4.346, 8.078], [-0.766, 1.053, 9.668], [-1.977, 6.824, 9.745], [-3.944, 5.396, 9.593], [3.934, 7.788, 9.906], [-0.231, 5.223, 9.854], [-5.872, 6.848, 9.755], [2.244, 4.028, 10.547], [4.878, 5.309, 10.851], [1.451, 9.747, 10.47], [1.332, 6.811, 11.031], [-0.73, 3.344, 11.28], [-1.092, 7.141, 12.026], [-0.756, 10.662, 11.927], [-2.86, 5.066, 12.051], [3.153, 8.603, 12.472], [-4.654, 7.363, 12.088], [3.149, 5.809, 12.373], [5.46, 7.326, 12.827], [0.373, 5.191, 13.197], [-5.507, 5.273, 13.017], [0.649, 1.949, 13.316], [2.971, 7.066, 14.333], [0.575, 8.698, 13.437], [-2.73, 9.058, 13.023], [6.787, 5.481, 14.551], [2.6, 3.71, 13.828], [-4.622, 6.902, 14.668], [-4.016, 4.159, 14.991], [4.292, 5.246, 15.073], [-6.571, 5.31, 15.185], [-1.998, 6.624, 14.279], [-1.189, 4.017, 15.046], [-2.286, 1.91, 15.537], [1.081, 7.215, 15.608], [-1.092, 8.756, 15.624], [1.666, 4.638, 16.198], [3.426, 7.213, 17.14], [-2.329, 3.806, 17.573], [-3.574, 8.403, 16.562], [5.958, 5.31, 17.347], [0.187, 1.929, 16.732], [-1.055, 6.322, 16.76], [0.886, 9.123, 17.399], [-5.018, 5.91, 17.347], [0.006, 4.214, 18.628], [1.212, 6.487, 18.337], [-4.592, 3.827, 18.907], [2.093, 2.661, 18.599], [3.444, 4.833, 18.358], [-1.629, 1.89, 19.087], [-2.918, 6.178, 18.856], [-1.476, 8.408, 18.377], [-7.301, 5.88, 18.898], [1.837, 4.837, 20.547], [3.75, 7.062, 20.34], [-2.418, 4.104, 20.703], [-3.484, 8.455, 20.141], [6.275, 5.146, 20.391], [0.315, 2.283, 20.727], [-0.753, 6.513, 20.265], [0.984, 8.837, 20.547], [-5.123, 5.883, 20.51], [-0.113, 4.304, 22.43], [1.636, 6.841, 22.351], [-4.745, 3.648, 22.159], [2.626, 2.624, 22.195], [4.124, 4.897, 22.137], [-1.926, 1.757, 22.032], [-2.984, 6.569, 22.063], [-1.409, 8.723, 22.126], [-7.356, 5.498, 22.072], [2.084, 4.529, 23.982], [3.787, 7.161, 23.752], [-2.405, 3.996, 23.846], [-3.244, 8.374, 24.394], [6.21, 5.27, 23.789], [0.119, 2.066, 24.275], [-0.746, 6.602, 23.511], [0.924, 9.068, 23.933], [-5.036, 5.959, 23.728]]}}], "notes_on_the_results": {"notes": ["in all of its cells the two crystals have mixed, so the interface isn't abrupt: the barrier there is that of the mixed layer found, and not of the contact's own crystal and face, and the interface energy includes the heat of that reaction, as far as this thin cell and short search let it go", "the search could add or remove atoms at the chemical potentials given, as if from a reservoir, and the interface energy includes what that gained; had the two crystals been their only source, with pure elements left over, the same cells would give −0.71 J/m², or less if those elements reacted in turn"]}, "run_times": ["structure search with the learned potential PET-MAD, 5 runs (90 to 195 atoms): 470 to 940 s each on 16 vCPUs (AMD EPYC).", "r²SCAN relaxation in our DFT code, 4 runs (90 to 195 atoms): 86 to 351 s each on 16 vCPUs (AMD EPYC, Intel Xeon).", "r²SCAN single point in our DFT code (90 atoms): 509 s on 16 vCPUs (AMD EPYC).", "r²SCAN single point in our DFT code, 2 runs (128 to 131 atoms): 247 to 305 s each on 16 vCPUs (Intel Xeon).", "r²SCAN single point in our DFT code (195 atoms): 235 s on 60 vCPUs (AMD EPYC)."]}